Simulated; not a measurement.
{"formula": "Fe3O2F4", "space_group": "C2", "property": "orbital make-up of the electronic states", "method": {"name": "r²SCAN+U (U = 2.5 eV on Fe), with Löwdin's projections of the states", "program": "our DFT code", "known_error": "In our tests on eleven compounds of Cr to Ni, VASP's U, which acts on other orbitals than our DFT code's, gave the d states 1 to 9 points more of the valence edge, in one made the lowest empty state another band's, and moved the d states' centre up by up to 0.4 eV and the anion's p down by up to 0.6 in the five where those were compared, while another choice of orbitals often changes a share by 10 to 60% of itself."}, "notes": ["Our DFT code projects the states on free atoms' orbitals, made orthogonal by Löwdin's method, and our own script averages over energy, so counts and shares are approximate.", "A shell's centre is the mean energy of the middle 80% of its filled states, over all its element's atoms, and its marks are the means around their 10% and 90% points. Its count includes its share of the bonds, so a formally empty shell has one too.", "What a shell has below the lowest energy that is counted, as in the 2s bands of N, O and F, is left out, so its count can be short.", "Energies are from the valence-band top, and states are counted down to −12 eV. A shell may have gaps between its marks, so its centre is a mean and needn't be a level. Weight in a distant band can pull a mark far out, and the centre too.", "The U lowers the filled states of the shell that it acts on and raises the empty ones, so these figures depend on its size.", "The shares of the highest filled and the lowest empty state are means over any states that are degenerate with them. Those within 0.3 eV can differ, since a flatter band nearby can outweigh that state.", "Most metals' empty p shells aren't projected on, so their neighbours' counts and shares take in part of that weight.", "The remaining notes are on the crystal's structure and ground state.", "In our tests on five chlorides and bromides, the gap in r²SCAN with a U was up to 1.5 eV too narrow. We have tested no fluoride, whose gap may be several eV too narrow.", "r²SCAN+U can choose the wrong magnetic order, or give one to a crystal that really has none."], "caution": "The crystal's structure or ground state is in some doubt; see the notes after the results.", "structure": {"cell": {"a": 9.219, "b": 6.452, "c": 7.547, "beta": 114.46}, "sites": [["Fe", "2a", 0, 0, 0], ["Fe", "2b", 0, 0.0087, 0.5], ["Fe", "4c", 0.1554, 0.5023, 0.1595], ["Fe", "4c", 0.168, 0.4661, 0.6676], ["O", "2a", 0, 0.2938, 0], ["O", "2a", 0, 0.7016, 0], ["O", "4c", 0.1706, 0.172, 0.6661], ["F", "4c", 0.0686, 0.487, 0.3612], ["F", "4c", 0.0893, 0.9858, 0.2956], ["F", "4c", 0.1655, 0.7796, 0.6622], ["F", "4c", 0.2271, 0.9913, 0.0222]], "relaxed_in": "r²SCAN+U (U = 2.5 eV on Fe)", "starting_structure": "a calculated one from the Materials Project"}, "values": {"filled_shells": {"Fe 3d": {"electrons_per_atom": 5.8, "centre_eV": -5.82, "lower_mark_eV": -8.5, "upper_mark_eV": -1.7}, "O 2p": {"electrons_per_atom": 5.2, "centre_eV": -3.62, "lower_mark_eV": -7.0, "upper_mark_eV": -2.0}, "F 2p": {"electrons_per_atom": 5.7, "centre_eV": -5.79, "lower_mark_eV": -7.8, "upper_mark_eV": -3.9}}, "shares_within_0.3_eV_of_the_valence_band_top_percent": {"Fe 3d": 96, "F 2p": 4}, "shares_within_0.3_eV_of_the_conduction_band_bottom_percent": {"Fe 3d": 96, "F 2p": 3, "O 2p": 1}, "shares_of_the_highest_filled_state_percent": {"Fe 3d": 96, "F 2p": 4}, "shares_of_the_lowest_empty_state_percent": {"Fe 3d": 96, "F 2p": 4}, "other_spins_edge_below_the_valence_band_top_eV": 1.21, "other_spins_edge_above_the_conduction_band_bottom_eV": 0.17, "top_and_bottom_have_opposite_spins": false}, "ground_state": {"method": "r²SCAN+U", "program": "our DFT code", "energy_above_hull_meV_per_atom": 36, "magnetic_order": "ferrimagnetic"}, "notes_on_the_results": {"notes": ["The remaining notes are on the crystal's structure and ground state.", "The electrons with a U may settle in several states, and this is the lowest that a search found in this cell."]}, "run_times": {"this_property": ["Our DFT code, r²SCAN+U single point with density of states (18 atoms, 180 k-points, 968-point k-mesh for the density of states, spin-polarised): 2.6 min on 16 vCPUs (AMD EPYC)."]}}